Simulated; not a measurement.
{"formula": "KPbBrF2", "space_group": "Cmcm", "property": "electric field gradients and quadrupole couplings", "method": {"name": "r²SCAN", "program": "dft", "known_error": "In our tests on 74 crystals, 83 quadrupole couplings of various elements lay typically 10% from the measured ones, and within 25% four times in five, though small ones can be far off."}, "notes": ["The gradients are for atoms at rest. Vzz is the tensor's principal value of largest size. A coupling is the size of eQVzz/h, for the isotope's tabulated quadrupole moment Q (Stone, IAEA, INDC(NDS)-0833, 2021).", "Spin–orbit coupling is left out, which can move the gradients at and beside Pb. In our tests it moved some heavy elements' by next to nothing, and Bi's in Bi₂Se₃ by over half.", "We haven't compared a gradient at Pb with measurement, so the known error doesn't cover it.", "The remaining notes are on the crystal's structure and ground state.", "Without spin–orbit coupling, the gap in r²SCAN of a halide of Tl or Pb is typically about 10% too narrow.", "With spin–orbit coupling a gap in r²SCAN is usually too narrow, so it needn't be nearer the real one than the gap without."], "structure": {"cell": {"a": 5.997, "b": 13.045, "c": 5.792}, "sites": [["K", "4c", 0, 0.1097, 0.25], ["Pb", "4c", 0, 0.4005, 0.25], ["Br", "4c", 0, 0.755, 0.25], ["F", "8e", 0.2777, 0, 0]], "relaxed_in": "r²SCAN", "starting_structure": "a calculated one from the Open Quantum Materials Database"}, "values": {"sites": {"K": {"Vzz_1e21_V_per_m2": 1.0, "asymmetry": 0.33, "isotope": "39K", "quadrupole_coupling_size_MHz": 1.46, "highest_NQR_line_MHz": 0.74}, "Pb": {"Vzz_1e21_V_per_m2": -9.27, "asymmetry": 0.74}, "Br": {"Vzz_1e21_V_per_m2": 0.8, "asymmetry": 0.27, "Vzz_axis": "along a", "isotope": "79Br", "quadrupole_coupling_size_MHz": 5.97, "highest_NQR_line_MHz": 3.02}, "F": {"Vzz_1e21_V_per_m2": 4.84, "asymmetry": 0.61}}}, "ground_state": {"method": "r²SCAN", "program": "dft", "energy_above_hull_meV_per_atom": 0, "magnetic_order": "none"}, "notes_on_the_results": {"notes": ["By Löwdin's projections, Br's p orbital along the axis of Vzz holds 1.87 electrons, and the two across it 1.88 each on average. These counts move charge from anions to cations, so they compare only between sites with like neighbours, and to about 0.03 electron. In our tests an imbalance of under 0.2 electron followed the gradient poorly."]}, "run_times": {"this_property": ["r²SCAN single point with electric field gradients (10 atoms, 200 k-points): 8 s on 4 vCPUs (AMD EPYC).", "r²SCAN single point (10 atoms, 200 k-points): 10 s on 4 vCPUs (AMD EPYC).", "Together these used 72 vCPU-seconds."]}}